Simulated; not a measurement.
{"formula": "Fe(OH)Br", "space_group": "C2/m", "property": "relaxed structure and formation energy", "method": {"name": "r²SCAN+U+rVV10 (U = 2.5 eV on Fe)", "program": "dft", "known_error": "On oxides and halides with a U in our tests, it missed measured formation enthalpies by 0.03 eV per atom and volumes by 2% on average. Its competing phases and elements may have used any of our builds. Put on one zero, their energies agreed within 0.13 meV per atom in nine of ten, but about one magnetic run in fifty ended in another state."}, "notes": ["A learned potential took the relaxation's first steps, and DFT finished it. No distortion of lower symmetry was looked for, except any that an order of spins or orbitals brings, so the crystal may be unstable against one.", "The hull is built from a list of measured and predicted phases of these elements, in the same method. Most of those were relaxed by a learned potential and then loosely by DFT, which in a few left the potential's cell as it was.", "The energies of the metals with a U, and of O₂, F₂ and Cl₂, each have a shift that is fitted to measured formation enthalpies.", "The formation energy leaves out zero-point energy, which matters with so much hydrogen.", "Our list of phases has no other structure of this formula, so none was compared.", "Its gap is called direct or indirect in the zone of the magnetic cell, which is twice as large as the crystal's primitive cell and folds its bands.", "In our tests on oxides, the gap in r²SCAN with a U missed measured ones by 0.5 eV on average, and was about as often too wide as too narrow.", "r²SCAN+U+rVV10 can choose the wrong magnetic order, or give one to a crystal that really has none."], "caution": "Some of these results are doubtful; see the notes after them.", "values": {"formation_energy_eV_per_atom": -1.144, "energy_above_hull_meV_per_atom": 0, "band_gap_eV": 3.31, "gap_is_direct": false, "least_direct_gap_eV": 3.39, "density_g_per_cm3": 4.31, "volume_Å3_per_atom": 14.71, "magnetic_order": "antiferromagnetic", "kind_of_order_is_decided_in_this_method": true, "net_moment_μB_per_formula_unit": 0.0, "dimensions_of_bonding": 2, "is_polar": false, "nearest_neighbours_Å": {"O–H": 0.97, "Fe–O": 2.08, "Fe–Br": 2.64}, "neighbours": {"Fe": "3 O (2 at 2.08 and 1 at 2.15 Å) and 3 Br (1 at 2.64 and 2 at 2.73 Å) [FeO₃Br₃ octahedron, angles 81 to 117°]", "O": "1 H at 0.97 Å and 3 Fe (2 at 2.08 and 1 at 2.15 Å)", "H": "1 O at 0.97 Å, facing 2 Br at 2.73 Å (O–H···Br 139°)", "Br": "3 Fe (1 at 2.64 and 2 at 2.73 Å)"}, "shortest_distances_of_other_pairs_Å": {"Fe–Fe": 3.18}, "lowest_mixture_of_other_formulas": [{"formula": "FeBr2·2H2O", "space_group": "C2/m", "share_of_atoms": 0.562, "formation_energy_eV_per_atom": -1.029, "structure_is_from": "Alexandria"}, {"formula": "Fe3O4", "space_group": "Pnma", "share_of_atoms": 0.219, "formation_energy_eV_per_atom": -1.661, "structure_is_from": "the Materials Project"}, {"formula": "FeBr2", "space_group": "P-3m1", "share_of_atoms": 0.188, "formation_energy_eV_per_atom": -0.838, "structure_is_from": "the Materials Project"}, {"formula": "Fe", "share_of_atoms": 0.031}], "energy_above_that_mixture_meV_per_atom": -45}, "structure": {"cell": {"a": 11.76, "b": 3.548, "c": 5.993, "beta": 109.72}, "sites": [["Fe", "4i", 0.238, 0, 0.2733], ["O", "4i", 0.3325, 0, 0.6489], ["H", "4i", 0.4199, 0, 0.6996], ["Br", "4i", 0.1069, 0, 0.8192]], "relaxed_in": "r²SCAN+U+rVV10 (U = 2.5 eV on Fe)", "before_relaxation": {"source": "a calculated one, made by putting other elements into a structure from the Materials Project or the Crystallography Open Database and relaxing it with the learned potential PET-OMat", "space_group": "C2/m", "cell": {"a": 12.122, "b": 3.57, "c": 6.125, "beta": 108.44}, "sites": [["Fe", "4i", 0.242, 0, 0.2764], ["O", "4i", 0.3319, 0, 0.6421], ["H", "4i", 0.4168, 0, 0.6906], ["Br", "4i", 0.1104, 0, 0.8274]]}}, "notes_on_the_results": {"notes": ["Through its 3 O and 3 Br, Fe shares edges with 6 Fe.", "The strongest bonds, judged by their lengths, form layers, and the shortest contact between those is H–Br at 2.73 Å. Between atoms other than H it is O–Br at 3.52 Å.", "The formation energy is relative to Fe's fitted energy, O₂'s fitted energy, H₂ molecules and solid Br₂.", "The relaxed crystal is itself among the listed phases, one from our own calculations.", "The lowest calculated mixture of competing phases rests on the fitted energy of Fe, with which that metal's compounds are usually off by 0.1 eV for each of its atoms, and seldom by over 0.3. Alloys and other metal-rich compounds of Fe are left out in r²SCAN+U+rVV10, and one of them might lower the mixture.", "Occupations of the d shells' natural orbitals, out of 1 for each spin, with U = 2.5 eV on Fe: Fe, majority 1.00 × 5 and minority 0.99, 0.11, 0.10, 0.03 × 2.", "The electrons with a U may settle in several states, and this is the lowest that a search found in this cell."]}, "run_times": {"relaxation_and_ground_state": ["r²SCAN+U+rVV10 single point (8 atoms, 80 k-points, spin-polarised): 3 s on one H100 GPU.", "r²SCAN+U+rVV10 single point, 21 runs: from 4 s to 18 s (both of those: 8 atoms, 72 k-points, spin-polarised, light settings) on 4 vCPUs, summing to 3.5 min.", "r²SCAN+U+rVV10 search for the lowest filling of the orbitals, 2 runs (spin-polarised, light settings): 15 s (8 atoms, 30 k-points) and 16 s (16 atoms, 12 k-points) on 4 vCPUs (Intel Xeon 6975P-C).", "r²SCAN+U+rVV10 relaxation, 2 runs (8 atoms, spin-polarised): 29 s (80 k-points, 9 steps) and 34 s (384 k-points, 2 steps) on 4 vCPUs (Intel Xeon).", "r²SCAN+U+rVV10 relaxation, 2 runs (spin-polarised): 4 s (8 atoms, 480 k-points, 2 steps) and 6 s (16 atoms, 240 k-points, 5 steps) on one H100 GPU.", "r²SCAN+U+rVV10 single point with band energies, 2 runs (16 atoms, 240 k-points, spin-polarised): 29 s (bands at 45 k-points) and 54 s (bands at 180 k-points) on 16 vCPUs.", "r²SCAN+U+rVV10 single point with band energies (16 atoms, 240 k-points, bands at 30 k-points, spin-polarised): 76 s on 4 vCPUs (Intel Xeon Platinum 8259CL).", "Together these used 47 vCPU-minutes and 13 s of an H100."]}}